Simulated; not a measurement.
{"formula": "CoPtO4", "space_group": "P2_1/c", "property": "relaxed structure and formation energy", "method": {"name": "r²SCAN+U (U = 2.3 eV on Co)", "program": "our DFT code", "known_error": "On oxides and halides with a U in our tests, it missed measured formation enthalpies by 0.03 eV per atom and volumes by 1% on average. Its competing phases and elements may have used any of our builds. Put on one zero, their energies agreed within 0.13 meV per atom in nine of ten, but about one magnetic run in fifty ended in another state."}, "notes": ["A learned potential took the relaxation's first steps, and DFT finished it. No distortion of lower symmetry was looked for, except any that an order of spins or orbitals brings, so the crystal may be unstable against one.", "The values with spin–orbit coupling rest on a further run, with no atom moved and the spins started along c. All the others leave it out. In our tests on six compounds, our DFT code and VASP differed by 0.01 eV per atom on average in the coupling's effect on the formation energy.", "The hull is built from a list of measured and predicted phases of these elements, in the same method. Most of those were relaxed by a learned potential and then loosely by DFT, which in a few left the potential's cell as it was.", "The energies of the metals with a U, and of O₂, F₂ and Cl₂, each have a shift that is fitted to measured formation enthalpies.", "The states at the Fermi level are averaged over about 0.1 eV.", "A label such as O1 counts that element's sites, in the structure's order.", "The formation energy is relative to Co's fitted energy, fcc Pt and O₂'s fitted energy.", "r²SCAN+U can choose the wrong magnetic order, or give one to a crystal that really has none."], "caution": "Some of these results are doubtful; see the notes after them.", "structure": {"cell": {"a": 5.396, "b": 4.345, "c": 5.415, "beta": 112.54}, "sites": [["Co", "2a", 0, 0, 0], ["Pt", "2d", 0.5, 0, 0.5], ["O", "4e", 0.1568, 0.222, 0.3274], ["O", "4e", 0.3259, 0.7133, 0.6569]], "relaxed_in": "r²SCAN+U (U = 2.3 eV on Co)", "before_relaxation": {"source": "a calculated one from the Alexandria database", "space_group": "P2_1/c", "cell": {"a": 5.466, "b": 4.437, "c": 5.506, "beta": 109.7}, "sites": [["Co", "2a", 0, 0, 0], ["Pt", "2d", 0.5, 0, 0.5], ["O", "4e", 0.1538, 0.2086, 0.3503], ["O", "4e", 0.3371, 0.703, 0.6622]]}}, "values": {"formation_energy_eV_per_atom": -0.828, "energy_above_hull_meV_per_atom": 42, "band_gap_eV": 0.0, "states_at_fermi_level_per_eV_per_atom": 0.36, "unenhanced_sommerfeld_coefficient_mJ_per_K2_per_mol_of_atoms": 0.85, "density_g_per_cm3": 9.01, "volume_Å3_per_atom": 9.77, "magnetic_order": "ferromagnetic", "kind_of_order_is_decided_in_this_method": true, "net_moment_μB_per_formula_unit": 1.0, "formation_energy_with_spin_orbit_eV_per_atom": -0.846, "band_gap_with_spin_orbit_eV": 0.0, "states_at_fermi_level_with_spin_orbit_per_eV_per_atom": 0.4, "dimensions_of_bonding": 3, "is_polar": false, "nearest_neighbours_Å": {"Co–O": 1.88, "Pt–O": 1.94}, "neighbours": {"Co": "6 O (2 at 1.88 and 4 at 1.91 Å) [CoO₆ octahedron, angles 80 to 100°]", "Pt": "6 O (2 at 1.94, 2 at 1.96 and 2 at 1.98 Å) [PtO₆ octahedron, angles 76 to 104°]", "O1": "2 Co at 1.91 Å and 1 Pt at 1.98 Å", "O2": "1 Co at 1.88 Å and 2 Pt at 1.94 and 1.96 Å"}, "shortest_distances_of_other_pairs_Å": {"Co–Pt": 3.0, "Co–Co": 3.47, "Pt–Pt": 3.47}, "lowest_mixture_of_other_formulas": [{"formula": "PtO2", "space_group": "Pnnm", "share_of_atoms": 0.5, "formation_energy_eV_per_atom": -0.724, "structure_is_from": "the Materials Project"}, {"formula": "Co3O4", "space_group": "Fd-3m", "share_of_atoms": 0.389, "formation_energy_eV_per_atom": -1.309, "structure_is_from": "the Materials Project"}, {"formula": "O2", "share_of_atoms": 0.111}], "energy_above_that_mixture_meV_per_atom": 42}, "notes_on_the_results": {"notes": ["Through its 6 O, Co shares edges with 2 Pt, and corners with 4 Co (Co–O–Co 131°) and 4 Pt. Through its 6 O, Pt shares edges with 2 Co, and corners with 4 Co and 4 Pt (Pt–O–Pt 126°).", "Another structure of this formula, one from Alexandria in space group Fdd2, lies 8 meV per atom below the crystal. That structure has a formation energy of −0.837 eV per atom and 9.8 Å³ per atom, and is listed with 12 atoms in its primitive cell. On its own mesh of k-points, that structure's gap is zero in r²SCAN+U (a full calculation may find another magnetic order, and a gap that differs by about 1 eV).", "Occupations of the d shells' natural orbitals, out of 1 for each spin, with U = 2.3 eV on Co: Co, majority 0.99 × 3, 0.35, 0.32 and minority 0.99, 0.95, 0.94, 0.34, 0.31.", "The crystal comes out as a metal with its U, which suits insulators: a U favours moments, and an order of charges or orbitals that would open a gap can be missed."]}, "run_times": {"relaxation_and_ground_state": ["The learned potential PET-OMat, first guess at the structure, which DFT may not use (12 atoms): 11 s on 4 vCPUs (AMD EPYC).", "Our DFT code, r²SCAN+U single point, 9 runs (12 atoms): from 12 s (240 k-points, light settings) to 21 s (72 k-points, spin-polarised) on 4 vCPUs (AMD EPYC), summing to 2.4 min.", "Our DFT code, r²SCAN+U single point, 28 runs: from 8 s (12 atoms, 240 k-points, spin-polarised, light settings) to 76 s (24 atoms, 120 k-points, spin-polarised, light settings) on 16 vCPUs (AMD EPYC), summing to 10 min.", "Our DFT code, r²SCAN+U search for the lowest filling of the orbitals, 2 runs (12 atoms, 24 k-points, spin-polarised, light settings): 1.9 to 3.9 min each on 4 vCPUs (AMD EPYC).", "Our DFT code, r²SCAN+U relaxation, 8 runs: from 22 s (12 atoms, 336 k-points, 8 steps) to 1.8 min (24 atoms, 168 k-points, spin-polarised, 6 steps) on 16 vCPUs (AMD EPYC), summing to 6.9 min.", "Our DFT code, r²SCAN+U single point with band energies, 2 runs (12 atoms, 756 k-points, spin-polarised): 21 s (bands at 16 k-points) and 29 s (bands at 519 k-points) on 16 vCPUs (AMD EPYC).", "Our DFT code, r²SCAN+U single point with density of states (12 atoms, 180 k-points, 1,440-point k-mesh for the density of states, spin-polarised): 15 s on 16 vCPUs (AMD EPYC).", "Our DFT code, r²SCAN+U+SOC single point with density of states (12 atoms, 180 k-points, 1,440-point k-mesh for the density of states): 58 s on 16 vCPUs (AMD EPYC).", "Together these used 5.7 vCPU-hours."]}}